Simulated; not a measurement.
{"material": "amorphous Al₆₀Hf₄₀ oxide", "nominal_atomic_percent": {"Al": 22.22, "Hf": 14.81, "O": 62.96}, "how_its_cells_were_made": "The learned potential PET-MAD-S 1.6 cooled 6 melts of about 99 atoms (starting temperature 3600 to 4400 K) at 80 to 97 K/ps, with its pressure corrected to DFT's, to 45% of their starting temperature, and then to 300 K in a few ps. VASP, in r²SCAN+rVV10 without spin, then relaxed each glass's atoms and volume at 0 K. Springs kept the hot anions from pairing. So fast a quench leaves more disorder than a real glass has, and the composition may really crystallise or unmix.", "cells": 6, "density": {"method": "The volume that VASP's r²SCAN+rVV10 gave after the learned potential's quench.", "known_error": "It was 4% from the measured density (root mean square) in 45 oxide glasses and dense films.", "g_per_cm3": 6.22}, "thermal_conductivity": {"method": "Calculated by the harmonic theory of Allen and Feldman, in r²SCAN+rVV10 without spin, by our plane-wave PAW DFT code. That relaxed each cell's atoms again at its volume, to 0.003 eV/Å, and found its force constants by perturbation theory, at 500 eV and Γ. They were interpolated to 4×4×4 wavevectors, with the long-ranged forces of the Born charges. A mode's diffusivity sums its couplings to the others by the heat flux, and we gave that sum's delta function a Gaussian's standard deviation of 1.3 to 1.4 meV, which is four spacings of the lower half of the modes. The modes have Bose–Einstein statistics, and the structure is frozen at every temperature. Anharmonicity, the long free paths of sound waves, any electrons' heat and a film's interfaces are left out.", "known_error": "It usually reads low, and it failed its check on films. For about 55 bulk oxide glasses at room temperature, it gave a median 0.8 of the measured value, and 0.65 to 1.1 for eight in ten. About a quarter of those were measured as diffusivities, which we multiplied by our own heat capacities. For 19 oxide and nitride films the median was 0.8 too, but that range was 0.5 to 1.6, and it predicted the changes between one laboratory's films no better than assuming none. In–Zn and In–Ga–Zn oxides read 0.45 to 0.75, and no oxide of Hf or Zr could be checked. Other temperatures are nearly unchecked, and the cold values can be much lower still, as Si₃N₄'s was at 100 K.", "numerical_tests": "In tests on three to fourteen oxide cells each, other k-points, a higher cutoff or HSE06 moved the value at 300 K by under 2%. Twice the atoms moved Al₂O₃'s by 2%, and SiO₂'s by −1 ± 8%. VASP's force constants, with our own sum, agreed within 3% in two cells.", "cautions": ["Some of these results are doubtful; see the notes after them."], "at_300_k_w_per_m_k": 0.97, "its_standard_error_over_the_cells": 0.02, "by_cell_at_300_k_w_per_m_k": {"1": 0.967, "2": 0.919, "3": 1.0, "4": 0.953, "5": 1.04, "6": 0.942}, "thermal_diffusivity_at_300_k_mm2_per_s": 0.384, "by_temperature_w_per_m_k": {"100 K": 0.382, "150 K": 0.586, "200 K": 0.751, "250 K": 0.877, "300 K": 0.97, "400 K": 1.09, "500 K": 1.16, "600 K": 1.2}, "notes_on_the_results": {"cautions": ["In cell 6, the Bragg reflections are near or over our limit for a glass, so there may be some crystalline order.", "In cell 1, some interpolated modes away from Γ are imaginary, and are left out.", "In cell 1, halving or doubling the Gaussian changes the value at 100 K by 12%."]}}, "minimum_thermal_conductivity": {"method": "Cahill and Pohl's formula, for comparison, with the speeds of sound from Voigt's averages of VASP's r²SCAN+rVV10 elastic constants. For those a learned potential proposed how the ions follow a strain.", "known_error": "For about 75 oxides and nitrides, the value at 300 K was a median 1.0 times the measured one, and 0.7 to 1.6 for eight in ten. Such cells' Young's moduli average about a fifth under the measured ones, so the speeds are probably a tenth low.", "longitudinal_and_transverse_speeds_km_per_s": [5.95, 3.15], "at_300_k_w_per_m_k": 1.1, "at_high_temperature_w_per_m_k": 1.4}, "thermodynamics": {"method": "Our harmonic sums over the same r²SCAN+rVV10 modes of our DFT code, at constant volume.", "known_error": "They weren't checked against measurements. They leave out anharmonicity, expansion, the glass transition and the configurational entropy.", "heat_capacity_j_per_g_k": {"100 K": 0.139, "150 K": 0.226, "200 K": 0.301, "250 K": 0.36, "300 K": 0.406, "400 K": 0.467, "500 K": 0.503, "600 K": 0.526}, "vibrational_entropy_at_300_k_j_per_k_and_mole_of_atoms": 16.1, "zero_point_energy_mev_per_atom": 80.9}, "vibrations": {"method": "Our sums over the same harmonic r²SCAN+rVV10 modes and Allen–Feldman diffusivities of our DFT code, with the cells pooled. A participation ratio is 1 where all atoms share a mode's energy equally.", "known_error": "They weren't checked against measurements. In four cells of various glasses, VASP's wavenumbers agreed within about 5 cm⁻¹ (root mean square). So small a cell describes the lowest band poorly, and overstates a localised mode's participation ratio.", "columns": ["per cent of the modes", "their mean diffusivity in mm²/s", "per cent of the conductivity at 300 K", "their mean participation ratio at Γ", "per cent of the infrared intensity at Γ, by the Born charges of every cell"], "by_wavenumber_per_cm": {"0 to 100": [5.8, 0.625, 13.6, 0.15, 0.6], "100 to 200": [13.5, 0.384, 18.7, 0.27, 3.4], "200 to 300": [13.9, 0.386, 17.8, 0.43, 9.9], "300 to 400": [14.4, 0.407, 17.6, 0.44, 15.0], "400 to 500": [13.9, 0.38, 13.7, 0.41, 16.6], "500 to 600": [12.1, 0.319, 8.5, 0.37, 19.4], "600 to 700": [9.9, 0.284, 5.0, 0.32, 16.5], "700 to 800": [8.5, 0.272, 3.3, 0.27, 10.1], "800 to 900": [5.9, 0.24, 1.6, 0.16, 6.2], "900 to 1000": [1.8, 0.134, 0.2, 0.05, 2.0], "1000 to 1100": [0.2, 0.029, 0.0, 0.03, 0.3]}}, "dielectric_response": {"method": "Perturbation theory in r²SCAN+rVV10 by our DFT code, on a shifted 2×2×2 mesh, with the ions' part from the harmonic modes at Γ. One soft mode can dominate that part in a cell, so these are medians over every cell.", "known_error": "These weren't themselves checked against measurements. In 356 oxide cells both constants were a median 2% above those of a method in VASP, whose static constant erred by about 25% against measured oxides. That one was 1.6 to 1.8 times too high for five of nine films with much La or Zr, and only 0.4 to 0.6 of the four highest measured constants, those of Nb₂O₅, SrTa₂O₆, LaLuO₃ and a bismuth borate.", "electronic_dielectric_constant": 3.52, "static_dielectric_constant": 12.8, "mean_born_charges_e": {"Al": 2.91, "Hf": 4.73, "O": -2.14}}, "run_times": ["r²SCAN+rVV10 relaxation, perturbation theory with a field and Allen–Feldman sums in our DFT code, 6 runs (97 to 100 atoms): 458 to 518 s each on 16 vCPUs (AMD EPYC)."]}